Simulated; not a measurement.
{"formula": "Ni2As2O7", "space_group": "C2/m", "property": "refractive index and optical absorption", "method": {"name": "r²SCAN+U by independent particles, moved to HSE06's gap, without excitons, local fields, phonons or spin–orbit coupling", "program": "dft", "known_error": "We have no test on magnets, and in our tests on 54 other crystals with direct gaps over 1.2 eV, it missed the refractive index measured below the gap by 3% on average."}, "notes": ["In a magnet one shift for all transitions is crude, and those within an ion's own shell, which colour many such crystals, are missing.", "The onsets share the error of HSE06's gap. In our tests on 44 magnetic insulators of 3d metals, HSE06 missed the measured gap, mostly an edge of absorption, by 0.7 eV on average, and was usually too wide.", "The remaining notes are on the crystal's structure and ground state.", "A real form can lie above another if it is made at high pressure or temperature. DFT can also misrank two forms, as r²SCAN puts rutile above anatase, and hcp Co above bcc.", "In our tests on oxides of divalent Mn or Ni, the gap in r²SCAN with a U was mostly too narrow, by up to 1.8 eV.", "r²SCAN+U can choose the wrong magnetic order, or give one to a crystal that really has none."], "values": {"refractive_index_at_long_wavelengths": 1.85, "electronic_permittivity": 3.42, "refractive_index_at_589_nm": 1.88, "refractive_index_at_589_nm_by_polarisation": {"at 27° from c": 1.87, "at 39° from a": 1.88, "along b": 1.89}, "birefringence_at_long_wavelengths": 0.018, "birefringence_at_589_nm": 0.018, "abbe_number": 40, "onset_of_direct_absorption_at_1_per_μm_eV": 4.96, "onset_above_band_gap_eV": 0.31, "onset_of_direct_absorption_at_10_per_μm_eV": 5.54, "direct_absorption_at_589_nm_per_μm": 0, "efficiency_of_an_ideal_solar_cell_0.5_μm_thick_by_direct_absorption_percent": 0.0}, "structure": {"cell": {"a": 6.466, "b": 8.507, "c": 4.751, "beta": 101.93}, "sites": [["Ni", "4g", 0, 0.3124, 0], ["As", "4i", 0.238, 0, 0.4014], ["O", "2c", 0, 0, 0.5], ["O", "4i", 0.402, 0, 0.7286], ["O", "8j", 0.2385, 0.1668, 0.213]], "relaxed_in": "r²SCAN+U (U = 2.4 eV on Ni)", "starting_structure": "a calculated one from the Materials Project"}, "ground_state": {"method": "r²SCAN+U", "program": "dft", "energy_above_hull_meV_per_atom": 34, "magnetic_order": "antiferromagnetic"}, "notes_on_the_results": {"notes": ["Every transition is moved up by 1.18 eV, which makes the least direct gap 4.82 eV, as in HSE06. The band gap in HSE06 is 4.65 eV, and without phonons nothing is absorbed between the two.", "The transition across r²SCAN+U's least direct gap is weak: its Kane energy 2|p|²/m is 0.87 eV, as a mean over polarisations. The first transition at that point whose mean Kane energy is 1 eV or more lies 0.17 eV higher.", "Some polarisation reaches 1 per μm at 4.85 eV, and at 5.02 eV all of them do, a spread of 0.16 eV.", "Up to 12 eV, the mean ε₂, smoothed, has peaks of 2.2 at 6.2 eV, 3.0 at 7.1 eV and 2.8 at 8.0 eV.", "The remaining notes are on the crystal's structure and ground state.", "Another structure of this formula, a measured one (COD 2104873) in space group P1, lies 9 meV per atom below the crystal."]}, "run_times": {"this_property": ["HSE06 single point with band energies (22 atoms, 30 k-points, bands at 3 k-points, spin-polarised): 2.2 min on 16 vCPUs (AMD EPYC).", "r²SCAN+U single point with independent-particle optics, 2 runs (22 atoms, 180 k-points, spin-polarised): 32 s (1 k-point for the optics, 56 empty bands) and 15 min (79 empty bands) on 16 vCPUs (AMD EPYC).", "Together these used 4.7 vCPU-hours."]}}